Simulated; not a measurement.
{"formula": "EuSe", "space_group": "Fm-3m", "property": "the elastic constants, and the bulk, shear and Young's moduli", "method": {"name": "small strains, starting from the crystal as relaxed in vdW-DF-cx", "program": "VASP 6.6.1", "run_in": "vdW-DF-cx", "as_run": ["VASP strained the relaxed crystal, in vdW-DF-cx."], "in_general": "The cell is strained slightly along each independent direction, its atoms are relaxed, and the elastic constants are read from the stresses, in the ground state's own method and magnetic order. The moduli are Hill's means for a dense polycrystal at 0 K. They say how a perfect crystal gives at first, and nothing of when it yields or breaks. Our DFT code, VASP or ABINIT gives the forces and stresses, and our own scripts fit the constants to them. Outside our DFT code they also relax the atoms, and they correct VASP's stress for its cutoff.", "caveats": ["The ground state's runs didn't search the filling of the open d or f shell, so a state of lower energy, perhaps with a gap, may have been missed."]}, "notes": ["VASP strained the relaxed crystal, in vdW-DF-cx."], "structure": {"cell": {"a": 6.002}, "sites": [["Eu", "4a", 0, 0, 0], ["Se", "4b", 0.5, 0.5, 0.5]], "relaxed_in": "vdW-DF-cx", "starting_structure": "a measured one from the Crystallography Open Database"}, "values": {"bulk_modulus_in_GPa": 50, "shear_modulus_in_GPa": 35, "Young's_modulus_in_GPa": 86}, "notes_on_the_results": {"notes": ["Elastic constants in GPa (atoms relaxed under strains of about 2%): C₁₁ = 139, C₁₂ = 5.9, C₄₄ = 22.6.", "A polycrystal, by Hill's mean: bulk modulus 50.4 GPa, shear modulus 35.5 GPa, Young's modulus 86.2 GPa, Poisson's ratio 0.21."]}, "run_times": {"this_calculation": ["The learned potential PET-OMat, finite-difference Hessian to precondition DFT's relaxation, 3 runs (2 atoms): 2 s each on 4 vCPUs (AMD EPYC), summing to 6 s.", "VASP, vdW-DF-cx relaxation in a fixed cell for the elastic constants, 3 runs (2 atoms, 19×19×19 k-mesh, spin-polarised, 1 step): 1.8 to 6.3 min each on 16 vCPUs (AMD EPYC), summing to 14 min.", "Together these used 3.6 vCPU-hours."]}}